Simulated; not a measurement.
{"formula": "TiAsTe4", "space_group": "C2/m", "property": "optical response and colour of a metal", "method": {"name": "r²SCAN+rVV10", "program": "dft", "known_error": "In our tests on 21 metals, its reflectance near 633 nm missed the measured one by 4 percentage points in the median, but by 19 to 28 in copper, TiN and AuAl₂, and in an earlier test by 38 in VN."}, "notes": ["The spectrum is that of independent particles, without local fields or spin–orbit coupling. The free electrons' damping isn't calculated, but taken as 0.1 eV. The transitions between bands are smeared by 0.1 eV, and their lifetimes, which would smooth peaks and dips, are left out.", "A reflectance is a flat surface's at normal incidence, and the colour is that of its mirror reflection in daylight. They and ε are means over polarisations. The film is free-standing and has that mean ε, and the sunlight is AM1.5G. The sphere is far smaller than the wavelength, and a value for a range is a mean over photon energy. The dip is the lowest clear local minimum from 390 to 750 nm, and its place is only rough.", "Local fields would change ε most for light polarised perpendicular to its layers.", "The lowest plasmon is taken as the first energy at which ε₁ rises through zero with an ε₂ under 2, or under 5 if that zero is sharp. The strongest peak of energy loss can lie far higher. Over 8 eV ε₁ often grazes zero, so the plasmon can be many eV wide, and another zero could have counted. Its energy hasn't been tested against measurement."], "structure": {"cell": {"a": 14.138, "b": 3.784, "c": 7.152, "beta": 118.39}, "sites": [["Ti", "2a", 0, 0, 0], ["As", "2d", 0, 0.5, 0.5], ["Te", "4i", 0.1332, 0, 0.8139], ["Te", "4i", 0.3715, 0, 0.7096]], "relaxed_in": "r²SCAN+rVV10", "starting_structure": "a calculated one from the Alexandria database"}, "values": {"unscreened_plasma_energy_of_free_electrons_eV": 3.2, "least_unscreened_plasma_energy_over_polarisations_eV": 2.43, "polarisation_of_plasmon_and_onset": "in the direction in which the crystal conducts best", "lowest_plasmon_eV": 17.76, "interband_onset_eV": null, "reflectance_percent": {"450 nm": 53, "550 nm": 46, "633 nm": 46, "650 nm": 48}, "permittivity_at_633_nm": {"ε1": 4.3, "ε2": 14}, "dip_in_reflectance": {"wavelength_nm": 600, "reflectance_percent": 45}, "interband_ε2": {"0.5 eV": 35, "0.75 eV": 24, "1 eV": 30, "1.25 eV": 24, "1.5 eV": 20, "2 eV": 14, "3 eV": 18, "5 eV": 4.9}, "colour_CIELAB": {"L*": 74, "a*": 2, "b*": -7, "C*": 7}, "sunlight_absorbed_by_an_opaque_piece_percent": 47, "daylight_through_a_10_nm_film_percent": 27, "width_of_hyperbolic_range_eV": 0.0, "absorption_of_a_small_sphere_in_water_um2_per_um3": {"400 to 700 nm": 12, "700 to 1350 nm": 5.3}, "mean_interband_ε2_from_800_to_2500_nm": 26}, "ground_state": {"method": "r²SCAN+rVV10", "program": "dft", "energy_above_hull_meV_per_atom": 58, "magnetic_order": "none"}, "notes_on_the_results": {"notes": ["The free electrons' plasma energy is 3.20 eV (4.1 along b, 2.9 at 3° from a and 2.4 nearly perpendicular to the ab plane). The plasmon is given for light polarised in the direction in which the crystal conducts best. That polarisation's ε₁ first rises through zero at 1.64 eV, but with an ε₂ of 17 that is too damped to count as a plasmon. The lowest zero that is sharp, or has little loss, is the plasmon at 17.76 eV.", "Up to 8 eV, the mean ε₂ of the transitions between bands has a local peak of 21 at 2.6 eV. For light polarised in the direction in which the crystal conducts best, the ε₂ of the transitions between bands is already over 1 at 0.3 eV, the lowest energy that is looked at, so no onset is given. A clear window, in which it stays under 1 just above the plasmon, is looked for only where the plasmon lies under 5 eV.", "At 633 nm, by axis, ε is −0.21 + 15i along c, 0.28 + 14i along b and 13 + 14i perpendicular to the bc plane. Depending on the polarisation, the reflectance runs from 43 to 48%, a contrast of 5 points.", "The absorption of a small sphere of it in water has no strong, clear peak between 0.5 and 5 eV, but rises to 102 μm² per μm³ by 5 eV. The sphere's plasmon needs ε₁ near −3.5 and a small ε₂.", "From 0.38 eV to 1.96 eV, ε₁ is negative for one polarisation and positive for another, and that is the widest of several such stretches. But to count as hyperbolic it has to be larger in size than ε₂ in both, and no such range is 0.05 eV wide. Within that stretch it comes nearest at 0.56 eV, where ε is −53 + 50i along b and 26 + 37i at 9° from c."]}, "run_times": {"this_property": ["r²SCAN+rVV10 single point with independent-particle optics (6 atoms, 384 k-points, 98 bands, k·p interpolation between the k-points): 85 s on 4 vCPUs (AMD EPYC)."]}}